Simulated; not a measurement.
{"formula": "NiPdPtIn", "space_group": "F-43m", "property": "Bader charges", "method": {"name": "r²SCAN, with Bader's analysis of the density", "program": "our DFT code", "known_error": "In our tests on over 100 crystals, our DFT code's and VASP's mean charges of an element differed by 0.01 e in the median, and by about 0.3 e at most, in perchlorates, where our DFT code's match a calculation with all the electrons."}, "notes": ["A Bader charge is not an oxidation state: in a salt it's usually smaller, and in an alloy it also counts how the atoms share the space.", "Our own script averages the atoms' charges, and gives any maximum of the density on a bond between two like atoms of a non-metal or metalloid to those atoms.", "Electrons between the atoms, as in an electride, count as an atom's unless the density has a maximum there.", "The values leave out spin–orbit coupling.", "The remaining notes are on the crystal's structure and ground state.", "r²SCAN can give a metal moments that are too large, or that the real one lacks, and can choose the wrong order."], "caution": "The crystal's structure or ground state is in some doubt; see the notes after the results.", "structure": {"cell": {"a": 6.242}, "sites": [["Ni", "4a", 0, 0, 0], ["Pd", "4c", 0.25, 0.25, 0.25], ["Pt", "4d", 0.75, 0.75, 0.75], ["In", "4b", 0.5, 0.5, 0.5]], "relaxed_in": "r²SCAN", "starting_structure": "a calculated one from the Alexandria database"}, "values": {"mean_charges_e": {"Ni": 0.28, "Pd": -0.34, "Pt": -0.83, "In": 0.89}, "mean_basin_volumes_Å3": {"Ni": 11.5, "Pd": 16.3, "Pt": 19.4, "In": 13.7}}, "ground_state": {"method": "r²SCAN", "program": "our DFT code", "energy_above_hull_meV_per_atom": 108, "magnetic_order": "antiferromagnetic"}, "notes_on_the_results": {"notes": ["The remaining notes are on the crystal's structure and ground state.", "In its magnetic order, a distortion shifts atoms by up to 0.01 Å, which is averaged out in the structure that is given."]}, "run_times": {"this_property": ["Our DFT code, r²SCAN single point with Bader charges (8 atoms, 1,728 k-points, spin-polarised): 88 s on 16 vCPUs (AMD EPYC)."]}}